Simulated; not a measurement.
{"formula": "AgScPuS4", "space_group": "Imma", "property": "magnetic ground state among collinear orders", "method": {"name": "r²SCAN", "program": "dft", "known_error": "On compounds of Ce, Yb and the actinides in our tests, it told rightly whether a magnet has a net moment or is an antiferromagnet in 29 of 41, and gave moments to 30 of 43 that have no magnetic order."}, "notes": ["The moments are spins alone, and a site's is that within a sphere whose radius is about 0.4 of its atom's shortest bond.", "A label such as S1 counts that element's sites, in the structure's order.", "The values with spin–orbit coupling rest on a further run, with no atom moved and the spins started along c. All the others leave it out. A small change in an actinide's spin doesn't show that the coupling matters little.", "A partly filled 5f shell has several states in r²SCAN, and a calculation can end in one that is up to 0.1 eV per atom above the lowest, with another gap and another ranking of the magnetic orders.", "The moments on plutonium are the spins alone, without the orbital moment, which opposes the spin and is usually as large or larger. The real moments on plutonium, and their order, may be quite different, or they may vanish. With five 5f electrons plutonium's real moment is about 1 μB at most, and with six it is zero, so a larger spin here doesn't mean a larger real moment.", "r²SCAN puts the filled 5f levels of plutonium too high and the empty ones too low, so the real gap may be much wider than r²SCAN's."], "caution": "Some of these results are doubtful; see the notes after them.", "values": {"magnetic_order": "antiferromagnetic", "kind_of_order_is_decided_in_this_method": false, "net_moment_μB_per_formula_unit": 0.0, "site_moments_μB": {"Pu": [4.01, -4.01], "S1": [0.04, -0.04], "S2": [0.07, -0.07]}, "with_spin_orbit": {"sizes_of_spin_moments_μB": {"Pu": 3.8}}, "without_it_on_the_same_k_points": {"sizes_of_spin_moments_μB": {"Pu": 4.01}}, "list_of_orders": [{"order": "the ground state's order (spins opposed in none of the Pu–Pu pairs at 4.05 Å and half at 6.60 Å)", "energy_meV_per_magnetic_atom": -0.7}, {"order": "parallel spins", "energy_meV_per_magnetic_atom": 0}, {"order": "spins opposed in none of the Pu–Pu pairs at 4.05 Å and all at 6.60 Å", "energy_meV_per_magnetic_atom": 0.8}, {"order": "spins opposed in half of the Pu–Pu pairs at 4.05 Å and half at 6.60 Å", "energy_meV_per_magnetic_atom": 2.6}, {"order": "spins opposed in all of the Pu–Pu pairs at 4.05 Å and half at 6.60 Å", "energy_meV_per_magnetic_atom": 4.9}]}, "structure": {"cell": {"a": 7.514, "b": 8.096, "c": 10.844}, "sites": [["Ag", "4e", 0, 0.25, 0.6444], ["Sc", "4c", 0.25, 0.25, 0.25], ["Pu", "4a", 0, 0, 0], ["S", "8h", 0, 0.0301, 0.2465], ["S", "8i", 0.2372, 0.25, 0.0118]], "relaxed_in": "r²SCAN", "starting_structure": "a calculated one from the Alexandria database"}, "ground_state": {"method": "r²SCAN", "program": "dft", "energy_above_hull_meV_per_atom": 0}, "notes_on_the_results": {"notes": ["By their coarse meshes of k-points, the list's energies can be several meV off.", "The magnetic order is undecided, since the lowest states are too close to rank with confidence. One of them has a net moment of 4.0 μB per formula unit, and the values are for another. Spins are parallel out to 4.05 Å, and opposed in half of the Pu–Pu pairs at 6.60 Å and in all at 7.51 Å. The spins form alternating (101) layers, 6.2 Å apart.", "This is the lowest state found from eight collinear starts. The list's distances and energies, per Pu, are from rougher runs with fewer k-points, on the structure relaxed from parallel spins. With the full k-points, and relaxed only where that promised a gain, this state lies 0.5 meV per Pu below parallel spins. Relaxing this order promised next to no gain, so its structure is the one to which the parallel start relaxed. The gap depends on the order: in r²SCAN and on the same k-points, another state, with a net moment of 4.0 μB per formula unit, has a gap that is 0.11 eV narrower. In the rougher runs, an opposed order at +0.8 meV per Pu has a gap in r²SCAN that is 0.19 eV wider than parallel spins'. The list leaves out further states, from +3.3 up.", "The ground state's band edges weren't searched for again with spin–orbit coupling, so its gap with that may be too wide."]}}